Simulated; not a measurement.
{"title": "Si(SiH₃)₄(g) + H* → Si(SiH₃)₃* + SiH₄(g), at a surface Si atom on H-covered Si(110)", "sort": "exchange with a surface group", "process": "epitaxy on Si from the vapour, or its doping, pretreatment or contamination", "equation": "Si(SiH₃)₄(g) + H* → Si(SiH₃)₃* + SiH₄(g)", "surface": "H-covered Si(110): unreconstructed. Each dangling bond bears H. The site is a surface Si atom. In the equation, * marks a group on the surface.", "molecules": ["neopentasilane"], "series": [{"series": "exchange with a surface group, as the reaction changes (crystal: Si; face: (110); cover of the other sites: H; at a surface Si atom)", "what_changes": "the reaction", "here": "Si(SiH₃)₄(g) + H* → Si(SiH₃)₃* + SiH₄(g)"}, {"series": "exchange with a surface group, as the face changes (reaction: Si(SiH₃)₄(g) + H* → Si(SiH₃)₃* + SiH₄(g); crystal: Si; cover of the other sites: H; at a surface Si atom)", "what_changes": "the face", "here": "(110)"}, {"series": "exchange with a surface group, as the crystal changes (reaction: Si(SiH₃)₄(g) + H* → Si(SiH₃)₃* + SiH₄(g); face: (110); cover of the other sites: H)", "what_changes": "the crystal", "here": "Si, at a surface Si atom"}], "method": {"slab": "The slab has 5 atomic layers, and was built at the bulk's r²SCAN+rVV10 lattice constants. Its lowest layer is held, as is the underside's ending of H. The top's reconstruction and cover were chosen, and weren't tested against others. For this record DFT relaxed all but the 24 held atoms of the slab's 84 (Si₆₀H₂₄), in a periodic cell of 11.53 by 10.87 Å at 90° (1.25 nm²) that is 30 Å high. Any DFT that went into making the slab beforehand, as for its lattice constants, was done in our DFT code, another plane-wave PAW code.", "dft": "Plane-wave PAW DFT in VASP 6.6.1, with a cutoff of 500 eV, a 2×2 mesh of k-points shifted from Γ by 0.5 and 0.5 of a step, Gaussian smearing of 0.02 eV and a dipole correction. Each gas is one molecule in a box, at the same cutoff. The PAW datasets are VASP's H_GW and Si, whose projectors are applied in real space on slabs. Structures were converged on r²SCAN+rVV10's own forces, to 0.03 eV/Å unless a doubt says otherwise, by our optimiser, in which a learned potential only chooses the next point. Each energy is then a single point from a fresh start, with its total moment held at a whole number. Where a closed shell on a slab had orbitals that polarise easily, or a narrow gap, a start with opposed moments was tried too, and a triplet if that won, if the gap was narrow or, in r²SCAN+rVV10, if one atom had filled and empty levels close together. A molecule with a small gap was tried at other total moments. Other methods began from r²SCAN+rVV10's moments, and on a slab kept an open shell's total. The lowest state is given, and that search can miss a lower one. The values in HSE06-D3(BJ), rev-vdW-DF2 and RPBE are such single points on r²SCAN+rVV10's structures, and not those methods' own minima or saddles. RPBE has no dispersion term, so can put a state that dispersion binds, as it does a large adsorbed molecule, far too high. Short launches in RPBE start each run, seed its spins, and print the charges of r²SCAN+rVV10's orbitals, which they then hold still. Their energies and forces, of which VASP can warn, aren't used.", "search": "Paths were searched with the potential PET-MAD (PET-MAD-S 1.6, learned from r²SCAN without spin), with D3(BJ) added. From 1 choice of reacting atoms it relaxed 332 poses with the bonds half made, tried to climb from 48 of them to saddles, and drove the bonds from 30 other starts, and found 20 paths, repeats included. 3 of the lowest paths were then tried in DFT. A path, or another reaction altogether, may exist."}, "known_errors": ["This sort of step hasn't been checked against measurements. Where 17 of our saddles' energies from the gas were set against experiments, mostly for small molecules on silicon and metals, r²SCAN+rVV10 was off by 0.38 eV on average (70% of their mean size), and too low in 16. On the same structures the error was 0.30 eV (55%) in rev-vdW-DF2, 0.28 eV (51%) in RPBE. These checks, and any counts of repeated searches, are from calculations in our DFT code, another code. On our DFT code's structures for 81 cases, VASP's barriers and energies differed from that code's by a mean 0.016 eV in r²SCAN+rVV10 (1.4% of their mean size), by 0.009 eV or less in HSE06-D3(BJ) and RPBE (under 1%), and by 0.031 eV in rev-vdW-DF2 (3%). In the 38 quickest of 64 cases that were repeated whole, r²SCAN+rVV10's values differed by a median 0.013 eV (1%). But three of those searches ended with another path or site, and had values up to fourfold, or 1.5 eV, apart.", "In 94 random steps of this kind, a second search with two to four times the tries found a path more than 0.1 eV lower, or one with no barrier, in 6, where barriers averaged 1.0 eV. Six slower ones hadn't ended, and neither search can find a mechanism that wasn't among its routes.", "In our DFT code, a finer k-mesh moved barriers and reaction energies by under 0.01 eV on average (under 1%), and by 0.17 eV at most.", "Energies are electronic ones, extrapolated to no smearing, with no zero-point, thermal or entropy terms and no spin–orbit coupling. They hold for this slab and coverage, and the slab's size wasn't varied for this case."], "reacting_bonds": {"where_the_product's_search_began": "the two bonds swap partners", "bonds_to_form": ["Si85–Si5", "Si86–H83"], "bonds_to_break": ["Si85–Si86", "Si5–H83"]}, "outcome": "No path for this step was found, so the barrier is unknown. One search ended thus: “It reacted in another way first.” The product is the lowest that a separate search with the potential found, relaxed by DFT.", "values": [{"quantity": "barrier", "definition": "No path was found.", "eV": null}, {"quantity": "adsorption energy", "definition": "The energy of the adsorbed complex less that of the reactants apart. It's negative where the gas binds, before it reacts. Only places near the reacting sites were searched.", "eV": {"r²SCAN+rVV10": -0.35, "HSE06-D3(BJ)": -0.53, "rev-vdW-DF2": -0.41, "RPBE": 0.22}, "agreement": "The slab's 3 methods with dispersion agree on the sign, and span 0.18 eV, or 51% of r²SCAN+rVV10's value. RPBE, without dispersion, has the opposite sign to r²SCAN+rVV10."}, {"quantity": "reaction energy", "definition": "The energy of the products apart less that of the reactants apart. It's negative where the step releases energy.", "eV": {"r²SCAN+rVV10": -0.29, "HSE06-D3(BJ)": -0.52, "rev-vdW-DF2": -0.38, "RPBE": 0.52}, "agreement": "The slab's 3 methods with dispersion agree on the sign, and span 0.23 eV, or 79% of r²SCAN+rVV10's value. RPBE, without dispersion, has the opposite sign to r²SCAN+rVV10."}], "notes": ["HSE06-D3(BJ)'s exact exchange is on VASP's coarser grid (PRECFOCK = Fast). "], "states": {"about": "All of these are r²SCAN+rVV10's, unless a key names another method. An atom's number is its place in the cell, and a bonded neighbour is any atom within about 1.3 times the sum of the covalent radii, which at a saddle can be a mere contact. Energies count from the surface before the step, with any arriving gas far away. Stiff vibrations are the harmonic ones above 1300 cm⁻¹, of the atoms around the reacting bonds alone. A slab's gap and edges are those of the whole thin slab at its k-points, surface states and underside included, so they aren't the material's own. Those points omit Γ, so they can overstate even the slab's gap, and serve only to compare states. Where a molecule has no bound empty level, its LUMO is a state of its box. The dipole is the whole cell's, and is positive where its positive end is on top. Bader's charges are left out where their basins were doubtful, and on a slab with covalent bonds between like atoms, where their signs can mislead. Hirshfeld's are on another scale, and are usually several times smaller. ", "in_order": [{"state": "the surface before the step", "is": "a minimum", "lengths_Å": {"Si5–H83": 1.49}, "stiff_vibrations_per_cm": [2146], "bonded_neighbours_Å": {"Si5": "H83 1.49, Si2 2.34, Si3 2.34, Si17 2.35", "H83": "Si5 1.49"}, "hirshfeld_charges_e": {"Si5": 0.07, "H83": -0.07}, "gap_eV": {"r²SCAN+rVV10": 2.07, "HSE06-D3(BJ)": 2.51}, "band_edges_from_the_vacuum_eV": {"r²SCAN+rVV10": {"highest_filled": -5.3, "lowest_empty": -3.23}, "HSE06-D3(BJ)": {"highest_filled": -5.54, "lowest_empty": -3.03}}, "dipole_e_Å": 0.0}, {"state": "the arriving gas", "is": "a molecule of Si₅H₁₂", "lengths_Å": {"Si85–Si86": 2.33}, "stiff_vibrations_per_cm": [2203, 2215, 2216], "bonded_neighbours_Å": {"Si85": "Si86 2.33, Si98 2.33, Si90 2.33, Si94 2.33", "Si86": "H88 1.48, H87 1.48, H89 1.48, Si85 2.33"}, "hirshfeld_charges_e": {"Si85": 0.01, "Si86": 0.21}, "homo_lumo_gap_eV": {"r²SCAN+rVV10": 6.25, "HSE06-D3(BJ)": 6.85}}, {"state": "the adsorbed complex", "is": "a minimum off the path, the lowest that was found with the gas whole, which may lie at another site", "energy_eV": -0.35, "lengths_Å": {"Si85–Si86": 2.33, "H101–H81": 2.34, "H91–Si3": 3.24}, "stiff_vibrations_per_cm": [2147, 2197, 2209, 2222], "bonded_neighbours_Å": {"Si3": "H74 1.49, Si6 2.34, Si5 2.34, Si15 2.35", "H81": "Si11 1.49", "Si85": "Si98 2.33, Si94 2.33, Si86 2.33, Si90 2.34", "Si86": "H88 1.48, H87 1.49, H89 1.49, Si85 2.33", "H91": "Si90 1.49", "H101": "Si98 1.48"}, "hirshfeld_charges_e": {"Si3": 0.07, "H81": -0.07, "Si85": 0.01, "Si86": 0.21, "H91": -0.07, "H101": -0.07}, "gap_eV": {"r²SCAN+rVV10": 2.07, "HSE06-D3(BJ)": 2.51}, "dipole_e_Å": 0.01}, {"state": "the surface after the step", "is": "a minimum", "lengths_Å": {"Si85–Si5": 2.38}, "bonded_neighbours_Å": {"Si5": "Si2 2.35, Si3 2.35, Si85 2.38, Si17 2.38", "Si85": "Si98 2.34, Si90 2.35, Si94 2.35, Si5 2.38"}, "hirshfeld_charges_e": {"Si5": 0.01, "Si85": 0.01}, "gap_eV": {"r²SCAN+rVV10": 2.05, "HSE06-D3(BJ)": 2.49}, "band_edges_from_the_vacuum_eV": {"r²SCAN+rVV10": {"highest_filled": -5.45, "lowest_empty": -3.4}, "HSE06-D3(BJ)": {"highest_filled": -5.73, "lowest_empty": -3.23}}, "dipole_e_Å": -0.11}, {"state": "the leaving gas", "is": "a molecule of SiH₄", "lengths_Å": {"Si86–H83": 1.48}, "stiff_vibrations_per_cm": [2233, 2242, 2244, 2244], "bonded_neighbours_Å": {"H83": "Si86 1.48", "Si86": "H88 1.48, H87 1.48, H83 1.48, H89 1.48"}, "hirshfeld_charges_e": {"H83": -0.07, "Si86": 0.29}, "homo_lumo_gap_eV": {"r²SCAN+rVV10": 8.76, "HSE06-D3(BJ)": 9.01}}]}, "structures": {"about": "Positions in Å of the reacting groups and the atoms that hold them, with the vacuum along +z. The slab is periodic in its plane, so two bonded atoms may be printed a cell apart. The minima and saddles are r²SCAN+rVV10's.", "the surface before the step": "Si2 3.84 1.37 14.87; Si3 7.69 1.37 14.87; Si5 5.77 2.71 14.87; Si17 5.76 4.08 12.96; H83 5.76 3.58 16.08", "the surface after the step": "Si2 3.84 1.35 14.86; Si3 7.68 1.36 14.85; Si5 5.75 2.70 14.98; Si17 5.76 4.08 13.04; Si85 5.65 3.40 17.26; Si90 3.55 3.46 18.31; H91 3.87 3.50 19.77; H92 2.75 4.66 17.99; H93 2.75 2.24 18.05; Si94 6.59 1.61 18.47; H95 6.26 1.83 19.91; H96 6.03 0.30 18.05; H97 8.07 1.57 18.34; Si98 6.70 5.22 18.30; H99 6.35 5.04 19.73; H100 8.18 5.19 18.18; H101 6.18 6.54 17.86"}, "run_times": ["relaxations with the learned potential PET-MAD and D3(BJ) (84 atoms): 26 s on 8 vCPUs (AMD EPYC).", "search for the step's paths with the learned potential PET-MAD and D3(BJ), 2 runs (101 atoms): 2,914 to 7,590 s each on 16 vCPUs (AMD EPYC).", "r²SCAN+rVV10 relaxation in VASP, with the learned potential PET-MAD choosing the steps, 5 runs (84 to 101 atoms): 329 to 1,047 s each on 32 vCPUs (AMD EPYC).", "r²SCAN+rVV10 single point in VASP, after a rough start in RPBE, 5 runs (84 to 101 atoms): 215 to 526 s each on 32 vCPUs (AMD EPYC, Intel Xeon).", "r²SCAN+rVV10 relaxation of a molecule in VASP, with the learned potential PET-MAD choosing the steps, 2 runs (5 to 17 atoms): 125 to 455 s each on 8 vCPUs (AMD EPYC).", "r²SCAN+rVV10 single point of a molecule in VASP, after a rough start in RPBE, 2 runs (5 to 17 atoms): 122 to 210 s each on 8 vCPUs (AMD EPYC).", "r²SCAN+rVV10 search for saddles and their ends in VASP, with the learned potential PET-MAD choosing the steps, 2 runs (101 atoms): 40,722 to 56,541 s each on 32 vCPUs (AMD EPYC).", "search for the lowest product with the learned potential PET-MAD and D3(BJ) (101 atoms): 269 s on 16 vCPUs (AMD EPYC).", "rev-vdW-DF2 single point of a molecule in VASP, after a rough start in RPBE, 2 runs (5 to 17 atoms): 50 to 128 s each on 8 vCPUs (AMD EPYC).", "RPBE single point of a molecule in VASP, after a rough start in RPBE, 2 runs (5 to 17 atoms): 26 to 63 s each on 8 vCPUs (AMD EPYC).", "HSE06-D3(BJ) single point of a molecule in VASP, after a rough start in RPBE, 2 runs (5 to 17 atoms): 37 to 129 s each on 8 vCPUs (AMD EPYC).", "rev-vdW-DF2 single point in VASP, after a rough start in RPBE, 4 runs (84 to 101 atoms): 189 to 530 s each on 16 vCPUs (AMD EPYC).", "RPBE single point in VASP, after a rough start in RPBE, 4 runs (84 to 101 atoms): 156 to 349 s each on 16 vCPUs (AMD EPYC).", "HSE06-D3(BJ) single point in VASP, after a rough start in RPBE, 4 runs (84 to 101 atoms): 1,011 to 1,568 s each on 32 vCPUs (AMD EPYC, Intel Xeon).", "r²SCAN+rVV10 force constants by finite differences in VASP, 4 runs (84 to 101 atoms): 2,856 to 6,638 s each on 32 vCPUs (AMD EPYC).", "r²SCAN+rVV10 force constants by finite differences in VASP, 2 runs (5 to 17 atoms): 977 to 5,048 s each on 8 vCPUs (AMD EPYC)."]}